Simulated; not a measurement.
{"title": "SiH₃* → SiH₂* + H*, at the two atoms of one dimer (Si–SiH₃ and Si–H) on Si(001)-2×1, with one C atom in the nearest like top site that isn't bonded to the site", "sort": "decomposition of an adsorbed fragment", "process": "epitaxy on Si from the vapour, or its doping, pretreatment or contamination", "equation": "SiH₃* → SiH₂* + H*", "surface": "Si(001)-2×1, with one C atom in the nearest like top site that isn't bonded to the site: rows of dimers, eight to a cell. It is clean but for the reacting site. The site is the two atoms of one dimer (Si and Si), of which the first bears SiH₃ and the second H. In the equation, * marks a group on the surface.", "series": [{"series": "decomposition of an adsorbed fragment, as a guest atom changes (reaction: SiH₃* → SiH₂* + H*; crystal: Si; face: (001)-2×1; cover of the other sites: none; other atom's group: H; at the two atoms of one dimer (Si–SiH₃ and Si–H))", "what_changes": "a guest atom", "here": "with one C atom in the nearest like top site that isn't bonded to the site"}, {"series": "decomposition of an adsorbed fragment, as the reaction changes (crystal: Si; face: (001)-2×1; cover of the other sites: none; site: the two atoms of one dimer; other atom's group: H; a guest atom: with one C atom in the nearest like top site that isn't bonded to the site)", "what_changes": "the reaction", "here": "SiH₃* → SiH₂* + H*, at the two atoms of one dimer (Si–SiH₃ and Si–H)"}], "method": {"slab": "The slab has 7 atomic layers, and was built at the bulk's r²SCAN+rVV10 lattice constants. Its lowest two layers are held, as is the underside's ending of H. The top's reconstruction and cover were chosen, and weren't tested against others. For this record DFT relaxed all but the 64 held atoms of the slab's 149 (Si₁₁₂CH₃₆), in a periodic cell of 15.37 by 15.37 Å at 90° (2.36 nm²) that is 25 Å high.", "dft": "Plane-wave PAW DFT in our DFT code, with a cutoff of 510 eV (around which the plane waves fade out), the single k-point (0.25, 0.25), Gaussian smearing of 0.02 eV and a dipole correction. Structures were converged on r²SCAN+rVV10's own forces, to 0.03 eV/Å unless a doubt says otherwise, by our optimiser, in which a learned potential only chooses the next point. Each energy is then a single point with a search for lower electronic states, magnetic ones included. The values in HSE06-D3(BJ), rev-vdW-DF2 and RPBE are such single points on r²SCAN+rVV10's structures, and not those methods' own minima or saddles. RPBE has no dispersion term, so can put a state that dispersion binds, as it does a large adsorbed molecule, far too high.", "search": "Paths were searched with the potential PET-MAD (PET-MAD-S 1.6, learned from r²SCAN without spin), with D3(BJ) added. From 13 choices of reacting atoms it relaxed 99 poses with the bonds half made, tried to climb from 16 of them to saddles, and drove the bonds from 10 other starts, and found 5 paths, repeats included. The choices were of these sorts: the group's H moves to a surface C atom that is two bonds from its site, and its Si atom bonds to a surface Si atom that is bonded to its site; the group's H moves to a surface C atom that is two bonds from its site, and its Si atom bonds to a surface Si atom that is two bonds from its site; the group's H moves to a surface C atom that is two bonds from its site, and its Si atom bonds to a surface Si atom that is three or more bonds from its site; the group's H moves to a surface Si atom that is two bonds from its site, and its Si atom bonds to a surface Si atom that is bonded to its site; the group's H moves to a surface Si atom that is two bonds from its site, and its Si atom bonds to a surface C atom that is two bonds from its site; the group's H moves to a surface Si atom that is two bonds from its site, and its Si atom bonds to a surface Si atom that is three or more bonds from its site; the group's H moves to a surface Si atom that is three or more bonds from its site, and its Si atom bonds to a surface Si atom that is bonded to its site; the group's H moves to a surface Si atom that is three or more bonds from its site, and its Si atom bonds to a surface C atom that is two bonds from its site; and 2 more. 3 of the lowest paths were then tried in DFT. The record gives one that runs downhill from the gas if there is one, and otherwise the lowest, preferring those without side reactions. Each saddle has a negative curvature in DFT, and was followed down on both sides. A lower path, or another reaction altogether, may exist.", "zero_point_terms": "They are harmonic, from the vibrations of 15 atoms at and around the reacting bonds, with all the others held. Each is for r²SCAN+rVV10's own states, and needn't suit a method whose value is between others.", "warnings": "The optimiser's points go through the program's interface for dynamics, which can warn of a trajectory's energy whenever the search jumps to an unrelated structure. A real change of electronic state at a given structure shows against its single point, and is then listed as a doubt."}, "known_errors": ["This sort of step missed our check against measurements. Against a barrier that we estimated from the measured lifetime of SiH₃ on Si(001) and an assumed prefactor, with zero-point terms added and the lowest of our mechanisms, r²SCAN+rVV10 was 0.34 eV too low (36% of its size). On the same structures the error was 0.34 eV (37%) in HSE06-D3(BJ), 0.53 eV (56%) in rev-vdW-DF2, 0.40 eV (43%) in RPBE.", "In 94 random steps of this kind, a second search with two to four times the tries found a path more than 0.1 eV lower, or one with no barrier, in 6, where barriers averaged 1.0 eV. Six slower ones hadn't ended, and neither search can find a mechanism that wasn't among its routes.", "On our structures, mostly of non-metals, VASP's single points repeated 133 of r²SCAN+rVV10's barriers to 0.008 eV on average (1% of their mean size), and 159 reaction energies to 0.012 eV (1%). A finer k-mesh moved such values by under 0.01 eV on average (under 1%), and by 0.17 eV at most.", "Energies are electronic ones, extrapolated to no smearing, with no zero-point, thermal or entropy terms and no spin–orbit coupling. They hold for this slab and coverage, and the slab's size wasn't varied for this case."], "doubts": ["Some of these results are doubtful; see the notes after them."], "reacting_bonds": {"site_and_mechanism": "the group's H moves to a surface Si atom that is three or more bonds from its site", "bonds_to_form": ["H147–Si10"], "bonds_to_break": ["Si146–H147"]}, "outcome": "One saddle was found on the path.", "values": [{"quantity": "barrier", "definition": "The energy of the saddle less that of the surface before the step. The path itself starts 0.12 eV above the latter, and no barrier between those two was calculated.", "eV": {"r²SCAN+rVV10": 0.9, "HSE06-D3(BJ)": 1.02, "rev-vdW-DF2": 1.04, "RPBE": 1.15}, "agreement": "The slab's 3 methods with dispersion span 0.14 eV, or 16% of r²SCAN+rVV10's value.", "zero_point_term_to_add_eV": {"r²SCAN+rVV10": -0.11}}, {"quantity": "reverse barrier", "definition": "The energy of the saddle less that of the path's end.", "eV": {"r²SCAN+rVV10": 0.4, "HSE06-D3(BJ)": 0.41, "rev-vdW-DF2": 0.3, "RPBE": 0.4}, "agreement": "The slab's 3 methods with dispersion span 0.11 eV, or 27% of r²SCAN+rVV10's value.", "zero_point_term_to_add_eV": {"r²SCAN+rVV10": -0.07}}, {"quantity": "reaction energy", "definition": "The energy of the path's end less that of the surface before the step. It's negative where the step releases energy. The product is the minimum in which this path ends, and may not be the lowest.", "eV": {"r²SCAN+rVV10": 0.5, "HSE06-D3(BJ)": 0.61, "rev-vdW-DF2": 0.75, "RPBE": 0.75}, "agreement": "The slab's 3 methods with dispersion agree on the sign, and span 0.25 eV, or 50% of r²SCAN+rVV10's value. RPBE, without dispersion, has the same sign as r²SCAN+rVV10.", "zero_point_term_to_add_eV": {"r²SCAN+rVV10": -0.04}}, {"quantity": "reaction energy to the lowest product found", "definition": "The same equation's energy, to the lowest product of a separate search over sites and conformers, which was built by rule and relaxed by DFT. No path to that product was calculated. This case's series take this value. Its route or site, before it relaxed: the group's Si atom bridges to a Si atom of the next dimer along the row, and what it loses takes that dimer's other atom. In it Si15 is bonded to Si27, Si16, Si146 and Si31; Si16 is bonded to H147, Si28, Si32 and Si15; Si146 is bonded to H149, H148, Si15 and Si11; H147 is bonded to Si16.", "eV": {"r²SCAN+rVV10": -0.84, "HSE06-D3(BJ)": -0.76, "rev-vdW-DF2": -0.7, "RPBE": -0.61}, "agreement": "The slab's 3 methods with dispersion agree on the sign, and span 0.14 eV, or 17% of r²SCAN+rVV10's value. RPBE, without dispersion, has the same sign as r²SCAN+rVV10."}], "rate_constants": {"about": "log₁₀ of rates in s⁻¹ over one saddle at one site, by harmonic transition-state theory. Each takes its method's energies, and r²SCAN+rVV10's quantum vibrations of the atoms that the zero-point terms cover, with those under 50 cm⁻¹ raised to that. The spread is that of the methods with dispersion. It isn't the whole error, since tunnelling, other paths, anharmonic motion and the other atoms' entropy are left out. None is given where a barrier is too low for the theory, or from a molecule that the method binds by under 3kT. They haven't been checked against measurements, and aren't rates of growth or etching.", "tables": [{"of": "From the surface before the step over the saddle.", "rates": [{"celsius": 400, "log10_per_second": {"r²SCAN+rVV10": 6.5, "HSE06-D3(BJ)": 5.6, "rev-vdW-DF2": 5.4, "RPBE": 4.7}, "spread_in_decades": 1.1}, {"celsius": 600, "log10_per_second": {"r²SCAN+rVV10": 8.0, "HSE06-D3(BJ)": 7.3, "rev-vdW-DF2": 7.1, "RPBE": 6.5}, "spread_in_decades": 0.9}, {"celsius": 800, "log10_per_second": {"r²SCAN+rVV10": 8.9, "HSE06-D3(BJ)": 8.3, "rev-vdW-DF2": 8.2, "RPBE": 7.7}, "spread_in_decades": 0.7}, {"celsius": 1000, "log10_per_second": {"r²SCAN+rVV10": 9.5, "HSE06-D3(BJ)": 9.0, "rev-vdW-DF2": 8.9, "RPBE": 8.5}, "spread_in_decades": 0.6}]}, {"of": "Backwards from the path's end over the saddle.", "rates": [{"celsius": 400, "log10_per_second": {"r²SCAN+rVV10": 9.8, "HSE06-D3(BJ)": 9.7, "rev-vdW-DF2": 10.6, "RPBE": 9.8}, "spread_in_decades": 0.9}, {"celsius": 600, "log10_per_second": {"r²SCAN+rVV10": 10.4, "HSE06-D3(BJ)": 10.4, "rev-vdW-DF2": 11.0, "RPBE": 10.4}, "spread_in_decades": 0.6}, {"celsius": 800, "log10_per_second": {"r²SCAN+rVV10": 10.8, "HSE06-D3(BJ)": 10.7, "rev-vdW-DF2": 11.3, "RPBE": 10.8}, "spread_in_decades": 0.6}, {"celsius": 1000, "log10_per_second": {"r²SCAN+rVV10": 11.1, "HSE06-D3(BJ)": 11.0, "rev-vdW-DF2": 11.5, "RPBE": 11.1}, "spread_in_decades": 0.5}]}]}, "notes": ["HSE06-D3(BJ)'s values are less sure, since the program warned of the surface before the step, the saddle and the path's end (dispersion reference change)."], "states": {"about": "All of these are r²SCAN+rVV10's, unless a key names another method. An atom's number is its place in the cell, and a bonded neighbour is any atom within about 1.3 times the sum of the covalent radii, which at a saddle can be a mere contact. Energies count from the surface before the step, with any arriving gas far away. An imaginary wavenumber is from DFT's curvature along a direction that the optimiser's model gave, so its size is a lower limit. Stiff vibrations are the harmonic ones above 1300 cm⁻¹, of the atoms around the reacting bonds alone. Bader's charges are left out where their basins were doubtful, and on a slab with covalent bonds between like atoms, where their signs can mislead. Löwdin's are on another scale, and are too positive by the electrons that their orbitals miss, as their mean shows. Atoms' moments are Hirshfeld's. A slab's gap and edges are those of the whole thin slab at its k-points, surface states and underside included, so they aren't the material's own. Those points omit Γ, so they can overstate even the slab's gap, and serve only to compare states. The dipole is the whole cell's, and is positive where its positive end is on top.", "in_order": [{"state": "the surface before the step", "is": "a minimum", "energy_eV": 0.0, "lengths_Å": {"H147–Si10": 3.5, "Si146–H147": 1.49}, "stiff_vibrations_per_cm": [2165, 2196, 2209, 2217], "bonded_neighbours_Å": {"Si10": "Si9 2.34, Si26 2.39, Si22 2.39", "Si11": "Si146 2.34, Si12 2.40, Si27 2.40, Si23 2.42", "Si12": "H145 1.49, Si24 2.35, Si28 2.36, Si11 2.40", "Si146": "H149 1.48, H148 1.49, H147 1.49, Si11 2.34", "H147": "Si146 1.49"}, "loewdin_charges_e": {"Si10": -0.13, "Si11": -0.02, "Si12": 0.18, "Si146": 0.42, "H147": -0.07, "mean of all atoms": 0.04}, "gap_eV": {"r²SCAN+rVV10": 0.64, "HSE06-D3(BJ)": 1.02}, "band_edges_from_the_vacuum_eV": {"r²SCAN+rVV10": {"highest_filled": -5.25, "lowest_empty": -4.61}, "HSE06-D3(BJ)": {"highest_filled": -5.42, "lowest_empty": -4.4}}, "dipole_e_Å": -0.17}, {"state": "the path's start", "is": "a minimum", "energy_eV": 0.12, "lengths_Å": {"H147–Si10": 3.81, "Si146–H147": 1.49}}, {"state": "the saddle", "is": "a saddle", "energy_eV": 0.9, "lengths_Å": {"H147–Si10": 1.66, "Si146–H147": 1.99}, "angles_deg": {"Si146–H147–Si10": 156}, "imaginary_wavenumber_per_cm": 864, "stiff_vibrations_per_cm": [2170, 2178, 2206], "bonded_neighbours_Å": {"Si10": "H147 1.66, Si26 2.35, Si22 2.35, Si9 2.43", "Si11": "Si146 2.35, Si27 2.39, Si23 2.41, Si12 2.46", "Si12": "H145 1.49, Si24 2.37, Si28 2.38, Si11 2.46", "Si146": "H149 1.49, H148 1.49, Si11 2.35", "H147": "Si10 1.66"}, "loewdin_charges_e": {"Si10": 0.14, "Si11": -0.02, "Si12": 0.19, "Si146": 0.34, "H147": -0.07, "mean of all atoms": 0.04}, "moments_muB": {"cell": -2.0, "Si9": -0.63, "Si146": -0.39, "Si10": -0.24}, "gap_eV": {"r²SCAN+rVV10": 0.6, "HSE06-D3(BJ)": 0.94}, "dipole_e_Å": -0.07}, {"state": "the path's end", "is": "a minimum", "energy_eV": 0.5, "lengths_Å": {"H147–Si10": 1.49, "Si146–H147": 3.81}, "stiff_vibrations_per_cm": [2167, 2169, 2185, 2214], "bonded_neighbours_Å": {"Si10": "H147 1.49, Si26 2.36, Si22 2.36, Si9 2.39", "Si11": "Si146 2.31, Si27 2.40, Si12 2.41, Si23 2.41", "Si12": "H145 1.49, Si24 2.35, Si28 2.36, Si11 2.41", "Si146": "H149 1.49, H148 1.49, Si11 2.31", "H147": "Si10 1.49"}, "loewdin_charges_e": {"Si10": 0.18, "Si11": -0.01, "Si12": 0.18, "Si146": 0.26, "H147": -0.04, "mean of all atoms": 0.04}, "moments_muB": {"cell": 0.0, "Si146": 0.72, "Si9": -0.57}, "gap_eV": {"r²SCAN+rVV10": 0.6, "HSE06-D3(BJ)": 0.95}, "dipole_e_Å": -0.12}]}, "structures": {"about": "Positions in Å of the reacting groups and the atoms that hold them, with the vacuum along +z. The slab is periodic in its plane, so two bonded atoms may be printed a cell apart. The minima and saddles are r²SCAN+rVV10's.", "the path's start": "Si9 0.70 7.69 14.81; Si10 3.01 7.69 14.88; Si11 8.34 7.58 14.99; Si12 10.73 7.68 15.01; Si22 3.76 5.77 13.76; Si23 7.90 5.55 13.76; Si24 11.37 5.81 13.74; Si26 3.75 9.60 13.76; Si27 7.81 9.61 13.82; Si28 11.42 9.57 13.77; H145 11.31 7.66 16.38; Si146 7.54 7.56 17.19; H147 6.05 7.51 17.17; H148 8.05 6.36 17.90; H149 7.97 8.78 17.93", "the saddle": "Si9 0.81 7.69 14.97; Si10 3.24 7.68 14.96; Si11 8.14 7.58 14.96; Si12 10.60 7.69 15.08; Si22 3.77 5.77 13.70; Si23 7.87 5.54 13.72; Si24 11.34 5.84 13.79; Si26 3.77 9.59 13.71; Si27 7.79 9.61 13.76; Si28 11.38 9.55 13.82; H145 11.17 7.66 16.46; Si146 6.43 7.63 16.58; H147 4.52 7.67 16.03; H148 6.33 6.41 17.43; H149 6.38 8.84 17.43", "the path's end": "Si9 0.67 7.69 14.90; Si10 3.06 7.68 15.00; Si11 8.32 7.58 14.98; Si12 10.73 7.68 15.01; Si22 3.75 5.80 13.76; Si23 7.89 5.55 13.75; Si24 11.37 5.81 13.74; Si26 3.74 9.57 13.76; Si27 7.80 9.61 13.80; Si28 11.41 9.57 13.77; H145 11.30 7.66 16.39; Si146 7.35 7.58 17.07; H147 3.61 7.69 16.38; H148 7.54 6.33 17.85; H149 7.61 8.77 17.92"}, "notes_on_the_results": {"doubts": ["In at least one state a bare dimer is flat, with opposed spins, where the clean face's are buckled. ", "The program warned of the lowest product in HSE06-D3(BJ) (dispersion reference change).", "Another proposed path, which might be lower, came to nothing in DFT. The path has a hump, at which no saddle was found.", "The total spin changes between the path's start and the saddle. The crossing between the spin states wasn't calculated, and may lie higher or slow the step.", "The total spin changes between the saddle and the path's end. The crossing between the spin states wasn't calculated, and may lie higher or slow the step.", "The single point of the saddle has a force of 0.12 eV/Å, where the run that made its structure had 0.02.", "The program warned of the electronic state or energy of the saddle (misaligned moment)."]}, "run_times": ["relaxations with the learned potential PET-MAD and D3(BJ) (149 atoms): 65 s on 8 vCPUs (AMD EPYC).", "r²SCAN+rVV10 relaxation in our DFT code, with the learned potential PET-MAD choosing the steps, 14 runs (149 atoms): 71 to 849 s each on 16 vCPUs (AMD EPYC, Intel Xeon).", "r²SCAN+rVV10 single point in our DFT code, with a search for lower electronic states, 25 runs (149 atoms): 126 to 977 s each on 16 vCPUs (AMD EPYC, Intel Xeon).", "search for the step's paths with the learned potential PET-MAD and D3(BJ) (149 atoms): 4,077 s on 16 vCPUs (AMD EPYC).", "r²SCAN+rVV10 search for saddles and their ends in our DFT code, with the learned potential PET-MAD choosing the steps, 2 runs (149 atoms): 1,935 to 21,252 s each on 16 vCPUs (AMD EPYC).", "rev-vdW-DF2 single point in our DFT code, with a search for lower electronic states, 3 runs (149 atoms): 74 to 220 s each on 16 vCPUs (AMD EPYC).", "RPBE single point in our DFT code, with a search for lower electronic states, 3 runs (149 atoms): 58 to 187 s each on 16 vCPUs (AMD EPYC).", "HSE06-D3(BJ) single point in our DFT code, with a search for lower electronic states, 2 runs (149 atoms): 20 to 23 s each on one H200.", "rev-vdW-DF2 single points on 3 structures in our DFT code, with a search for lower electronic states (149 atoms): 655 s on 16 vCPUs (AMD EPYC).", "RPBE single points on 3 structures in our DFT code, with a search for lower electronic states (149 atoms): 567 s on 16 vCPUs (AMD EPYC).", "HSE06-D3(BJ) single points on 3 structures in our DFT code, with a search for lower electronic states (149 atoms): 91 s on one H200.", "r²SCAN+rVV10 force constants by finite differences in our DFT code, 5 runs (149 atoms): 1,172 to 5,792 s each on 16 vCPUs (AMD EPYC).", "search for the lowest product with the learned potential PET-MAD and D3(BJ) (149 atoms): 540 s on 16 vCPUs (AMD EPYC).", "HSE06-D3(BJ) single point in our DFT code, with a search for lower electronic states (149 atoms): 527 s on 16 vCPUs (AMD EPYC)."]}